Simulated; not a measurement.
{"formula": "KMnF3", "space_group": "I4/mcm", "property": "magnetic ground state among collinear orders", "method": {"name": "r²SCAN+U (U = 1.7 eV on Mn)", "program": "dft", "known_error": "On oxides and halides with a U in our tests, it told rightly whether a magnet has a net moment or is an antiferromagnet in 158 of 184, missed measured ordered moments by 0.3 μB on average, and gave an order to 10 of 11 that really have none. Its competing phases and elements may have used any of our builds. Put on one zero, their energies agreed within 0.13 meV per atom in nine of ten, but about one magnetic run in fifty ended in another state."}, "notes": ["The moments are spins alone, and a site's is that within a sphere whose radius is about 0.4 of its atom's shortest bond.", "In our tests on five chlorides and bromides, the gap in r²SCAN with a U was up to 1.5 eV too narrow. We have tested no fluoride, whose gap may be several eV too narrow."], "caution": "Some of these results are doubtful; see the notes after them.", "values": {"magnetic_order": "antiferromagnetic", "kind_of_order_is_decided_in_this_method": true, "net_moment_μB_per_formula_unit": 0.0, "site_moments_μB": {"Mn": [4.24, -4.24]}, "list_of_orders": [{"order": "the ground state's order (spins opposed in all of the Mn–Mn pairs at 4.16 Å, all at 4.23 Å and none at 5.89 Å)", "energy_meV_per_magnetic_atom": -30}, {"order": "spins opposed in all of the Mn–Mn pairs at 4.16 Å, half at 4.23 Å and none at 5.89 Å", "energy_meV_per_magnetic_atom": -25}, {"order": "spins opposed in half of the Mn–Mn pairs at 4.16 Å, all at 4.23 Å and all at 5.89 Å", "energy_meV_per_magnetic_atom": -21}, {"order": "spins opposed in half of the Mn–Mn pairs at 4.16 Å, all at 4.23 Å and half at 5.89 Å", "energy_meV_per_magnetic_atom": -21}, {"order": "parallel spins", "energy_meV_per_magnetic_atom": 0}]}, "structure": {"cell": {"a": 5.883, "c": 8.43}, "sites": [["K", "4b", 0, 0.5, 0.25], ["Mn", "4c", 0, 0, 0], ["F", "4a", 0, 0, 0.25], ["F", "8h", 0.2143, 0.7143, 0]], "relaxed_in": "r²SCAN+U (U = 1.7 eV on Mn)", "starting_structure": "a calculated one from the Materials Project"}, "measured": ["The measured magnetic order is antiferromagnetic, in a G-type pattern, at 85 K, by neutron diffraction, on a powder (Knight et al., Journal of Alloys and Compounds, 2020).", "A real order can be non-collinear, or repeat over a longer distance than any of the few arrangements that are calculated."], "ground_state": {"method": "r²SCAN+U", "program": "dft", "energy_above_hull_meV_per_atom": 0}, "notes_on_the_results": {"notes": ["By their coarse meshes of k-points, the list's energies can be several meV off.", "The crystal's relaxation began in space group P4/mbm with 20 atoms in the primitive cell, and ended within 0.03 Å of the higher symmetry of space group I4/mcm.", "Spins are opposed in all of the Mn–Mn pairs at 4.16 Å and in all at 4.22 Å. The spins form alternating (101) layers, 2.4 Å apart. The pairs that F bridges at over 140° are Mn–F–Mn at 4.16 Å (164°) and 4.22 Å (180°), all opposed.", "This is the lowest state found from 13 collinear starts. The list's distances and energies, per Mn, are from rougher runs with fewer k-points, on the structure relaxed from parallel spins. With the two compared states relaxed and with the full k-points, this state lies 31 meV per Mn below parallel spins. The list leaves out further states, from −21 up."]}}